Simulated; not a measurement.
{"material": "amorphous Y₂₉Hf₂₈Al₂₅La₁₈ oxide", "nominal_atomic_percent": {"Al": 9.47, "Hf": 10.61, "La": 6.82, "O": 62.12, "Y": 10.98}, "how_its_cells_were_made": "The learned potential PET-MAD-S 1.6 cooled 6 melts of about 102 atoms (starting temperature 4200 to 4400 K) at 92 to 98 K/ps, with its pressure corrected to DFT's, to 45% of their starting temperature, and then to 300 K in a few ps. VASP, in r²SCAN+rVV10 without spin, then relaxed each glass's atoms and volume at 0 K. Springs kept the hot anions from pairing. So fast a quench leaves more disorder than a real glass has, and the composition may really crystallise or unmix.", "cell": "Number 3 of 6. One cell's values scatter about the glass's.", "atoms_in_the_cell": {"Al": 9, "Hf": 11, "La": 7, "O": 64, "Y": 12}, "structure": {"method": "A learned potential's quench, last relaxed in r²SCAN+rVV10 by our DFT code.", "cubic_cell_side_angstrom": 11.22, "positions_angstrom": {"Al": [[8.24, 4.81, 7.53], [3.18, 7.08, 0.6], [8.84, 9.95, 7.81], [3.67, 8.13, 9.07], [3.97, 1.79, 11.15], [2.81, 2.78, 8.38], [10.97, 1.02, 7.61], [2.05, 5.72, 9.72], [0.67, 5.84, 4.68]], "Hf": [[2.58, 8.25, 3.45], [6.46, 7.41, 0.44], [8.48, 1.86, 6.11], [8.56, 9.79, 10.68], [8.81, 2.25, 9.89], [4.29, 9.92, 5.81], [0.7, 2.88, 4.86], [2.53, 10.76, 8.72], [6.66, 8.4, 3.98], [9.15, 7.22, 5.78], [6.44, 0.42, 4.05]], "La": [[9.55, 0.93, 2.52], [0.06, 10.02, 5.26], [6.68, 3.2, 1.16], [3.08, 4.17, 2.12], [5.89, 0.83, 8.79], [5.19, 4.79, 9.57], [9.18, 5.78, 10.42]], "O": [[1.1, 3.45, 0.94], [2.98, 1.3, 1.24], [2.9, 1.52, 9.68], [2.84, 9.73, 2.0], [9.27, 3.26, 0.44], [3.17, 5.51, 11.08], [5.36, 0.79, 11.06], [2.32, 8.88, 8.03], [10.28, 6.39, 4.24], [4.49, 4.64, 5.71], [4.07, 9.84, 9.74], [4.38, 0.45, 4.46], [7.36, 7.47, 2.29], [7.99, 7.7, 10.18], [1.98, 6.95, 4.96], [1.02, 11.1, 7.37], [2.22, 7.86, 10.55], [1.05, 4.57, 3.52], [10.16, 2.89, 3.63], [0.42, 0.33, 1.58], [6.9, 2.81, 10.01], [2.46, 6.71, 2.15], [8.71, 8.74, 4.29], [9.55, 5.93, 7.27], [4.48, 8.08, 4.51], [0.5, 0.87, 4.33], [2.47, 9.87, 4.83], [0.54, 8.75, 3.08], [6.86, 5.45, 0.09], [8.26, 8.55, 6.99], [10.52, 2.38, 6.49], [8.0, 1.58, 7.99], [4.65, 7.86, 1.16], [6.27, 9.99, 5.42], [9.16, 4.0, 8.82], [5.47, 4.13, 2.91], [9.94, 9.44, 9.12], [5.17, 7.32, 9.86], [2.59, 2.54, 4.09], [6.86, 5.69, 8.11], [9.88, 9.24, 0.88], [8.85, 0.54, 10.97], [6.04, 10.0, 2.85], [1.23, 10.68, 10.24], [7.41, 10.16, 8.84], [0.32, 6.08, 9.36], [3.14, 6.38, 8.43], [7.16, 6.66, 5.13], [4.04, 0.13, 7.24], [4.52, 2.91, 8.06], [4.51, 3.38, 0.23], [0.68, 4.7, 6.0], [10.88, 8.14, 6.48], [9.67, 11.2, 6.92], [6.39, 2.05, 5.43], [1.91, 4.03, 9.14], [2.02, 2.49, 6.85], [8.12, 3.88, 6.08], [4.7, 8.35, 7.28], [6.78, 9.45, 0.3], [8.46, 0.5, 4.6], [10.87, 1.9, 9.15], [10.09, 6.16, 1.19], [7.19, 1.36, 2.45]], "Y": [[3.68, 6.55, 6.26], [2.37, 0.48, 3.19], [0.36, 8.14, 8.5], [9.69, 7.79, 2.54], [0.89, 9.55, 0.83], [4.06, 2.33, 5.79], [6.65, 7.94, 8.3], [0.96, 1.58, 11.09], [0.02, 4.17, 7.93], [10.7, 4.27, 2.0], [4.82, 10.15, 0.88], [6.39, 4.56, 4.79]]}}, "density": {"method": "The volume that VASP's r²SCAN+rVV10 gave after the learned potential's quench.", "known_error": "It was 4% from the measured density (root mean square) in 45 oxide glasses and dense films.", "g_per_cm3": 6.2}, "thermal_conductivity": {"method": "Calculated by the harmonic theory of Allen and Feldman, in r²SCAN+rVV10 without spin, by our plane-wave PAW DFT code. That relaxed the cell's atoms again at its volume, to 0.003 eV/Å, and found its force constants by perturbation theory, at 500 eV and Γ. They were interpolated to 4×4×4 wavevectors, with the long-ranged forces of the Born charges. A mode's diffusivity sums its couplings to the others by the heat flux, and we gave that sum's delta function a Gaussian's standard deviation of 1.1 meV, which is four spacings of the lower half of the modes. The modes have Bose–Einstein statistics, and the structure is frozen at every temperature. Anharmonicity, the long free paths of sound waves, any electrons' heat and a film's interfaces are left out.", "known_error": "It usually reads low, and it failed its check on films. For about 55 bulk oxide glasses at room temperature, it gave a median 0.8 of the measured value, and 0.65 to 1.1 for eight in ten. About a quarter of those were measured as diffusivities, which we multiplied by our own heat capacities. For 19 oxide and nitride films the median was 0.8 too, but that range was 0.5 to 1.6, and it predicted the changes between one laboratory's films no better than assuming none. In–Zn and In–Ga–Zn oxides read 0.45 to 0.75, and no oxide of Hf or Zr could be checked. Other temperatures are nearly unchecked, and the cold values can be much lower still, as Si₃N₄'s was at 100 K.", "at_300_k_w_per_m_k": 0.785, "along_x_y_and_z_at_300_k_w_per_m_k": [0.763, 0.829, 0.762], "by_temperature_w_per_m_k": {"100 K": 0.405, "150 K": 0.554, "200 K": 0.66, "250 K": 0.733, "300 K": 0.785, "400 K": 0.847, "500 K": 0.881, "600 K": 0.901}}, "dielectric_response": {"method": "Perturbation theory in r²SCAN+rVV10 by our DFT code, on a shifted 2×2×2 mesh, with the ions' part from the harmonic modes at Γ. One soft mode can dominate that part in a cell.", "known_error": "These weren't themselves checked against measurements. In 356 oxide cells both constants were a median 2% above those of a method in VASP, whose static constant erred by about 25% against measured oxides. That one was 1.6 to 1.8 times too high for five of nine films with much La or Zr, and only 0.4 to 0.6 of the four highest measured constants, those of Nb₂O₅, SrTa₂O₆, LaLuO₃ and a bismuth borate.", "electronic_dielectric_constant": 3.82, "static_dielectric_constant": 19.9, "mean_born_charges_e": {"Al": 2.74, "Hf": 4.82, "La": 4.13, "O": -2.37, "Y": 3.74}}, "run_times": ["r²SCAN+rVV10 relaxation, perturbation theory with a field and Allen–Feldman sums in our DFT code (103 atoms): 772 s on 16 vCPUs (AMD EPYC)."]}